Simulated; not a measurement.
{"formula": "CuAlGeS4", "space_group": "I-4", "property": "point defect", "of": {"defect": "Cr on Cu's site"}, "method": {"name": "r²SCAN supercell at one k-point, searched from several starting structures in PBEsol, corrected for its size, and set against HSE06's band edges", "program": "VASP 6.6.1, with our DFT code for the band edges and the permittivity, and pydefect 0.10.1 for the correction", "known_error": "Twenty-nine levels of Ti to Cu, nearly all in tetrahedral semiconductors, were 0.2 eV from measured ones on average, but both in gaps of over 3.5 eV were 0.8 too high; formation energies were 0.5 eV off for Schottky and Frenkel pairs, nearly all in halides, and a like calculation of neutral oxygen vacancies was 0.8 eV off."}, "notes": ["Charges from +5 to −3 were calculated, in a supercell of 56 atoms whose images lie 10.7 Å apart. There, at one mean-value k-point, away from Γ, VASP relaxed 52 defect structures with PBEsol, and then, with r²SCAN, the best at each charge that the defect held. A relaxation stops, often at its first step in the second functional, once it is predicted to gain under 4 meV more in the first or 8 meV in the second, and that gain is counted. One that runs out of steps may have up to 50 meV left. The size correction (after Kumagai and Oba) uses a static permittivity of 7.8 to 9.2 by axis.", "Where Cr has a partly filled d or f shell, its levels are less sure, since r²SCAN misplaces such a shell.", "The remaining notes are on the crystal's structure and ground state.", "r²SCAN puts Cu's and Ag's filled d levels too high, so such a compound's gap is typically 0.6 to 1.1 eV too narrow, and can close."], "caution": "Some of these results are doubtful; see the notes after them.", "structure": {"cell": {"a": 5.338, "c": 10.031}, "sites": [["Cu", "2a", 0, 0, 0], ["Al", "2b", 0, 0, 0.5], ["Ge", "2c", 0, 0.5, 0.25], ["S", "8g", 0.2452, 0.2498, 0.3719]], "relaxed_in": "r²SCAN", "starting_structure": "a calculated one, made by putting other elements into a structure from the Materials Project or the Crystallography Open Database and relaxing it with the learned potential PET-OMat"}, "values": {"host_band_gap_eV": 2.97, "stable_charges": [1, 0, -1], "further_charges_may_be_stable": true, "transition_levels": [{"charges": "+1/0", "above_valence_band_eV": 1.4, "below_conduction_band_eV": 1.58}, {"charges": "0/-1", "above_valence_band_eV": 2.79, "below_conduction_band_eV": 0.18}], "formation_energy_with_fermi_level_at_valence_band_top_eV": {"+1": 0.34, "0": 1.73, "-1": 4.52}, "formation_energy_with_fermi_level_in_mid_gap_eV": 1.73, "growth_for_these_energies": {"favours_the_defect": "most", "chemical_potentials_from_elements_at_0_K_eV": {"Cr": -1.88, "Cu": -0.43}, "in_equilibrium_with": ["elemental Ge", "solid GeS₂ from the Materials Project", "solid CuAl₅S₈ from the Materials Project", "solid CuAl₂Cr₃S₈ from the Materials Project"]}, "unpaired_electrons": {"+1": 4, "0": 5, "-1": 4}, "capture_of_a_carrier": {"charge_before": 1, "captures": "electron", "zero_phonon_line_eV": 1.58, "relaxation_energy_eV": 0.25, "mean_phonon_energy_meV": 33, "huang_rhys_factor": 7.5, "classical_barrier_to_nonradiative_capture_eV": 1.76, "emission_peak_if_radiative_eV": 1.33, "emission_width_at_300_K_eV": 0.29}}, "ground_state": {"method": "r²SCAN", "program": "our DFT code", "energy_above_hull_meV_per_atom": 0, "magnetic_order": "none"}, "notes_on_the_results": {"notes": ["Aligned by the mean electrostatic potential, HSE06's valence-band top lies 0.67 eV below r²SCAN's, and its conduction-band bottom 0.23 eV above r²SCAN's, whose gap is 2.08 eV with the supercell's settings. Unless it is said below, a deep level stays put while those edges move, so its depth changes by that edge's shift.", "At a charge of +1, with four unpaired electrons and 93% of the atoms' spin on one Cr, it has 4 S at 2.38 Å, where Cu had 4 S at 2.30 Å. At a charge of 0, with five unpaired electrons and 92% of the atoms' spin on one Cr, it has 4 S at 2.41 Å, where Cu had 4 S at 2.30 Å. At a charge of −1, with four unpaired electrons and 82% of the atoms' spin on one Cr, it has 4 S at 2.36 to 2.42 Å, where Cu had 4 S at 2.30 Å. At a charge of −3, with four unpaired electrons and 81% of the atoms' spin on one Cr, it has 4 S at 2.35 to 2.42 Å, where Cu had 4 S at 2.30 Å.", "At a charge of +1 the defect can capture an electron from the conduction-band bottom, which frees 1.58 eV. The atoms then move, by 2.2 amu^½ Å in mass-weighted distance, and give 0.25 eV to phonons, so the emission peaks at 1.33 eV. Of that relaxation, 0.07 eV is the correction for the cell's size, mostly for the ions' polarisation beyond it. The motion and its forces are only those within the cell. By the forces that set off that motion, the phonons' mean energy is 33 meV, and so the Huang–Rhys factor is 7.5. That makes the band 0.22 eV wide at half its height in the cold, and 0.29 eV at 300 K. The two states' parabolas cross 1.8 eV up, which is the classical barrier to capture without light. Any error in HSE06's gap passes into these energies. Stiff modes rule the phonons' mean energy, so the Huang–Rhys factor is a lower bound. This isn't the light of a transition within Cr's own d or f shells, which wasn't calculated. The electron is taken from its band's edge, though by this method it first traps itself in this crystal, by perhaps 0.16 eV, which would lower the zero-phonon line by as much. In our tests in GaN, this method's emission peaks were 0.15 to 0.9 eV too low.", "At a charge of −3, but for the move of the conduction-band bottom to HSE06's, electrons are bound hardly more deeply than in the perfect crystal, if at all, and may lie on the host. So that charge isn't counted. Whether a charge more negative than −1 is stable isn't known, since that turns on an energy that this method can't give.", "These numbers aren't settled, and are only for information. With the Fermi level at the valence-band top, the formation energy came out at 0.82 eV at a charge of +2, 7.57 eV at −2 and 10.44 eV at −3. Counted from the valence-band top, the runs put the level (−1/−3) at 2.96 eV.", "With the Fermi level at the valence-band top, the formation energy is 5.58 eV at a charge of +5 and 3.10 eV at +3. By these runs those charges are never stable, and in a larger cell the defect may not keep them.", "The level (0/−1) lies inside r²SCAN's own conduction band, and would leave the gap if it moved with that edge to HSE06's. By this method, the last electron at a charge of −1 is bound hardly more deeply, if at all, than one that traps itself in the perfect crystal, which gains perhaps 0.16 eV with its self-interaction avoided. So it may belong or pass to the host, and that charge may not be stable. Only the nearest neighbours are listed, so longer bonds may be left out. HSE06 often makes so wide a gap too narrow, by a few tenths of an eV or, in the widest, by over 2 eV, so levels may lie further from one edge or both than is given, and one just inside the true gap may be missed. The edges' error also passes into the formation energies of charged states, and of those with a shallow or localised carrier."]}, "run_times": {"this_property": ["Our DFT code, r²SCAN single point (7 atoms, 75 k-points): 5 s on 4 vCPUs (AMD EPYC).", "Our DFT code, HSE06 single point with band energies (7 atoms, 75 k-points, bands at 5 k-points): 46 s on 16 vCPUs (AMD EPYC).", "Our DFT code, r²SCAN single point with band energies (7 atoms, 128 k-points, bands at 4 k-points): 8 s on 4 vCPUs (Intel Xeon).", "Our DFT code, r²SCAN DFPT Γ-point phonons, permittivity and Born charges with their ground state (7 atoms, 5×5×5 k-mesh, further k-points of its own for the field's response): 20 s on 16 vCPUs (AMD EPYC).", "pydefect, finite-size charge corrections, 58 runs: 1 to 3 s each on 4 vCPUs (AMD EPYC), summing to 2.1 min.", "Its runs, timed or not, include those on the perfect crystal, and any on an element, but not those behind its hull of competing phases."]}}